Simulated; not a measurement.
{"material": "amorphous Zr₀.₆Ta₀.₄O₂.₂ on GaP", "family": "amorphous insulators on silicon, germanium and other cubic channels", "design": {"channel": "GaP", "host": "Zr", "guest": "Ta", "share": 0.4, "nitrogen": 0}, "what": "one periodic stack of amorphous Zr₀.₆Ta₀.₄O₂.₂ and GaP(001), with two interfaces", "formula": "Ga48Ta14Zr21O89P40", "method": "A stack is periodic, with two abrupt interfaces on GaP(001), and has no native oxide, interlayer, hydrogen or fixed charge. Both of the channel's faces end in Ga. The insulator has just enough extra anions to take the electrons of the faces' cut bonds. The insulator was melted and quenched between the faces by the learned potential PET-MAD, with every mass set to 25 u, under restraints that keep the channel whole, its back bonds free of anions, the anions apart and the film unpolarised. Then r²SCAN relaxed it for up to about eight steps at one k-point, with the channel's inner planes held, and lined up the two sides by the potentials at their atoms. The insulator's edges are medians over 6 cells of the glass alone, which PET-MAD quenched and r²SCAN relaxed. They are from PBE0 with 1/ε∞ of exact exchange, in one snapshot of PET-MAD's zero-point and 300 K vibrations. The channel's edges are HSE06's at r²SCAN's lattice, with the valence edge raised as spin–orbit coupling raises r²SCAN's. The code is our DFT code, but for the channel's lattice and spin–orbit shift and the glass's ε∞, which are VASP's.", "check_against_measurements": {"summary": "This method failed its check, against internal photoemission from one group on 12 channels and photoemission from seven groups on silicon. Between channels, a change in the insulator's conduction edge over the channel's valence edge was 0.68 eV off (root mean square), where 0.5 was allowed and predicting no change gives 0.70. A change of insulator was 0.69 eV off for electrons, against 0.64, and 0.87 for holes, against 0.92. Without silica, both were about twice as far off as predicting no change. Against internal photoemission, the conduction edges of insulators other than silica lay 0.5 eV too low on silicon, on average, and 0.5 eV too high on germanium. Barriers for holes were 0.7 eV too high on average, and Al₂O₃'s and HfO₂'s on silicon 0.9 to 2.3 eV too high. Nine of the alloy channels weren't compared, SiGe among them. The channel's gap, which the barrier for electrons subtracts, is unchecked, as are the density, the permittivity and the bonds.", "properties": {}}, "caveats": ["The potential feels no long-range field, and it sets where the ions near the interface end up, and so the interface's dipole. Melting eight pairs again in r²SCAN moved their mean barriers by up to 0.7 eV, and the standard errors leave that out.", "A stack has a gap if r²SCAN gives it over 0.3 eV at its one k-point. The others are averaged in, and the mean is unsound if they are the majority.", "By our own rule, a cell is partly crystallised if its cations' strongest Bragg peak is over half a perfect crystal's. Glassy ones have 0.15 to 0.4 of it, and some lie between.", "The hybrid's gaps of these glasses can miss those of real films by about 2 eV either way. Silica's is 9.9 eV against a measured 8.9 (Afanas'ev and Stesmans, 2000)."], "this_stack": {"electron_barrier_ev": 0.944, "hole_barrier_ev": 2.306, "r2scan_gap_at_one_k_point_ev": 2.096}, "mean_of_all_stacks": {"electron_barrier_ev": 0.908, "hole_barrier_ev": 2.342, "percent_with_a_gap": 100.0}, "partly_crystallised": false, "strongest_bragg_peak_of_the_cations": 0.214, "mean_atom_of_the_channel_faces": {"bonds_to_insulator_anions": 2.25, "bonds_to_insulator_cations": 0.062, "bonds_along_the_face": 0.0, "share_with_under_four_bonds": 0.0}, "largest_force_left_ev_angstrom": 0.105, "quench_ps": 13.8, "structure_from_learned_potential": {"lattice_angstrom": [[10.9, 0.0, 0.0], [0.0, 10.9, 0.0], [0.0, 0.0, 31.265]], "sites_fractional": [["Ga", 0.965, 0.9779, 0.4374], ["Ga", 0.2827, 0.2764, 0.4363], ["Ga", 0.0231, 0.5225, 0.4537], ["Ga", 0.2647, 0.7451, 0.4322], ["Ga", 0.4932, 0.9483, 0.4389], ["Ga", 0.7722, 0.2767, 0.4388], ["Ga", 0.5035, 0.5044, 0.4437], ["Ga", 0.7545, 0.7379, 0.4207], ["P", 0.1281, 0.3821, 0.3977], ["P", 0.3876, 0.1175, 0.3994], ["P", 0.1255, 0.8786, 0.3969], ["P", 0.3838, 0.6179, 0.3898], ["P", 0.6253, 0.3773, 0.3961], ["P", 0.8768, 0.1311, 0.3945], ["P", 0.6248, 0.8719, 0.386], ["P", 0.8953, 0.6116, 0.3901], ["Ga", 0.0073, 0.2553, 0.3511], ["Ga", 0.2515, 0.0037, 0.352], ["Ga", 0.0042, 0.7517, 0.3493], ["Ga", 0.2486, 0.4987, 0.3497], ["Ga", 0.5042, 0.248, 0.3516], ["Ga", 0.7522, 0.0063, 0.3483], ["Ga", 0.4973, 0.7462, 0.3461], ["Ga", 0.7527, 0.4986, 0.3498], ["P", 0.125, 0.125, 0.3051], ["P", 0.375, 0.375, 0.3051], ["P", 0.125, 0.625, 0.3051], ["P", 0.375, 0.875, 0.3051], ["P", 0.625, 0.125, 0.3051], ["P", 0.875, 0.375, 0.3051], ["P", 0.625, 0.625, 0.3051], ["P", 0.875, 0.875, 0.3051], ["Ga", 0.0, 0.0, 0.2615], ["Ga", 0.25, 0.25, 0.2615], ["Ga", 0.0, 0.5, 0.2615], ["Ga", 0.25, 0.75, 0.2615], ["Ga", 0.5, 0.0, 0.2615], ["Ga", 0.75, 0.25, 0.2615], ["Ga", 0.5, 0.5, 0.2615], ["Ga", 0.75, 0.75, 0.2615], ["P", 0.125, 0.375, 0.2179], ["P", 0.375, 0.125, 0.2179], ["P", 0.125, 0.875, 0.2179], ["P", 0.375, 0.625, 0.2179], ["P", 0.625, 0.375, 0.2179], ["P", 0.875, 0.125, 0.2179], ["P", 0.625, 0.875, 0.2179], ["P", 0.875, 0.625, 0.2179], ["Ga", 0.0, 0.25, 0.1743], ["Ga", 0.25, 0.0, 0.1743], ["Ga", 0.0, 0.75, 0.1743], ["Ga", 0.25, 0.5, 0.1743], ["Ga", 0.5, 0.25, 0.1743], ["Ga", 0.75, 0.0, 0.1743], ["Ga", 0.5, 0.75, 0.1743], ["Ga", 0.75, 0.5, 0.1743], ["P", 0.125, 0.125, 0.1307], ["P", 0.375, 0.375, 0.1307], ["P", 0.125, 0.625, 0.1307], ["P", 0.375, 0.875, 0.1307], ["P", 0.625, 0.125, 0.1307], ["P", 0.875, 0.375, 0.1307], ["P", 0.625, 0.625, 0.1307], ["P", 0.875, 0.875, 0.1307], ["Ga", 0.9954, 0.0044, 0.087], ["Ga", 0.2494, 0.2515, 0.0857], ["Ga", 0.0072, 0.4983, 0.085], ["Ga", 0.2429, 0.7516, 0.0869], ["Ga", 0.499, 0.0035, 0.0879], ["Ga", 0.7517, 0.2447, 0.0894], ["Ga", 0.4938, 0.5082, 0.0891], ["Ga", 0.7523, 0.7466, 0.0875], ["P", 0.1208, 0.3651, 0.0369], ["P", 0.39, 0.139, 0.0439], ["P", 0.1208, 0.8835, 0.0437], ["P", 0.3594, 0.616, 0.0425], ["P", 0.6316, 0.3837, 0.0531], ["P", 0.8611, 0.1191, 0.0407], ["P", 0.6148, 0.8661, 0.0459], ["P", 0.888, 0.6341, 0.043], ["Ga", 0.96, 0.2628, 0.9963], ["Ga", 0.2522, 0.0164, 0.007], ["Ga", 0.9873, 0.7774, 0.9963], ["Ga", 0.2757, 0.4607, 0.9945], ["Ga", 0.52, 0.2822, 0.0032], ["Ga", 0.7481, 0.9681, 0.0006], ["Ga", 0.4568, 0.7707, 0.0061], ["Ga", 0.7642, 0.4916, 0.0104], ["O", 0.5713, 0.6269, 0.6585], ["O", 0.7051, 0.1346, 0.6792], ["O", 0.2937, 0.0587, 0.6608], ["Zr", 0.8027, 0.5988, 0.853], ["O", 0.1324, 0.5059, 0.8671], ["O", 0.2667, 0.7351, 0.8856], ["O", 0.6479, 0.6391, 0.4564], ["Zr", 0.7449, 0.5754, 0.6583], ["O", 0.3972, 0.3586, 0.9725], ["Zr", 0.4198, 0.6522, 0.6074], ["O", 0.8556, 0.4149, 0.462], ["O", 0.0702, 0.7496, 0.9474], ["Ta", 0.3793, 0.193, 0.8011], ["Ta", 0.776, 0.5268, 0.5031], ["O", 0.2553, 0.5946, 0.7428], ["O", 0.4396, 0.2883, 0.8472], ["O", 0.94, 0.196, 0.9405], ["Ta", 0.5869, 0.6107, 0.9252], ["O", 0.7191, 0.6992, 0.5278], ["Zr", 0.6601, 0.2706, 0.6401], ["O", 0.854, 0.8499, 0.452], ["O", 0.4832, 0.8018, 0.7218], ["O", 0.0778, 0.4145, 0.5952], ["Ta", 0.2702, 0.4558, 0.7799], ["O", 0.8556, 0.7037, 0.6353], ["Zr", 0.013, 0.7821, 0.6189], ["O", 0.9177, 0.6291, 0.4887], ["O", 0.1174, 0.2353, 0.8801], ["O", 0.5559, 0.2562, 0.5871], ["O", 0.2343, 0.8759, 0.7176], ["O", 0.6563, 0.4147, 0.6855], ["Zr", 0.1268, 0.1167, 0.633], ["O", 0.4318, 0.1315, 0.9248], ["Ta", 0.92, 0.333, 0.592], ["O", 0.3075, 0.3679, 0.5466], ["O", 0.6912, 0.4911, 0.8938], ["O", 0.5528, 0.1428, 0.7838], ["O", 0.5303, 0.568, 0.7483], ["O", 0.6887, 0.9073, 0.7414], ["O", 0.1591, 0.1067, 0.9683], ["O", 0.0048, 0.7866, 0.5564], ["O", 0.9797, 0.2394, 0.5386], ["O", 0.1466, 0.8344, 0.8245], ["O", 0.9082, 0.7471, 0.8726], ["O", 0.4808, 0.2845, 0.6704], ["O", 0.3045, 0.1353, 0.7475], ["Zr", 0.1992, 0.76, 0.7635], ["Ta", 0.6533, 0.0686, 0.7324], ["O", 0.8541, 0.3873, 0.9766], ["O", 0.6279, 0.2861, 0.9556], ["O", 0.4968, 0.7472, 0.9491], ["Zr", 0.0776, 0.812, 0.8897], ["O", 0.4946, 0.7631, 0.559], ["Ta", 0.3469, 0.197, 0.6937], ["O", 0.1841, 0.1566, 0.5755], ["O", 0.9604, 0.0145, 0.4966], ["O", 0.7822, 0.6221, 0.7209], ["O", 0.8789, 0.2415, 0.8517], ["O", 0.3394, 0.5307, 0.8272], ["O", 0.5917, 0.9092, 0.487], ["O", 0.8416, 0.4588, 0.5513], ["Ta", 0.0852, 0.1034, 0.9142], ["Zr", 0.9519, 0.5547, 0.7476], ["O", 0.1712, 0.636, 0.4657], ["O", 0.5268, 0.512, 0.5835], ["Zr", 0.7936, 0.8866, 0.9032], ["O", 0.0215, 0.4838, 0.6943], ["O", 0.665, 0.9788, 0.9463], ["O", 0.6474, 0.5698, 0.9772], ["O", 0.487, 0.0479, 0.7035], ["Ta", 0.3855, 0.9003, 0.6895], ["O", 0.4625, 0.889, 0.8771], ["Zr", 0.5014, 0.3769, 0.5463], ["O", 0.3419, 0.5208, 0.6545], ["Zr", 0.1543, 0.4858, 0.65], ["O", 0.9779, 0.2234, 0.6347], ["O", 0.2361, 0.5329, 0.9443], ["O", 0.4424, 0.5994, 0.4944], ["O", 0.6888, 0.7285, 0.898], ["O", 0.2104, 0.1933, 0.4835], ["O", 0.1099, 0.4297, 0.5015], ["Ta", 0.1609, 0.2753, 0.531], ["O", 0.9153, 0.451, 0.8877], ["O", 0.2327, 0.2961, 0.8065], ["O", 0.051, 0.9543, 0.6359], ["O", 0.0226, 0.7114, 0.758], ["O", 0.3291, 0.0543, 0.8293], ["Zr", 0.8711, 0.8164, 0.5167], ["O", 0.8553, 0.8643, 0.9724], ["Zr", 0.2675, 0.5401, 0.5112], ["Zr", 0.4861, 0.4779, 0.6964], ["O", 0.3941, 0.8218, 0.4629], ["O", 0.7907, 0.203, 0.5818], ["O", 0.6996, 0.6819, 0.8096], ["O", 0.8805, 0.4918, 0.807], ["O", 0.3703, 0.9113, 0.9833], ["O", 0.6558, 0.2464, 0.8778], ["O", 0.3786, 0.361, 0.7424], ["O", 0.1963, 0.969, 0.8945], ["Zr", 0.4926, 0.2968, 0.9087], ["O", 0.7371, 0.9901, 0.8561], ["O", 0.0915, 0.4554, 0.7825], ["O", 0.9665, 0.9703, 0.9007], ["O", 0.1297, 0.6624, 0.6412], ["O", 0.8013, 0.4087, 0.6288], ["O", 0.377, 0.3944, 0.466], ["Zr", 0.483, 0.962, 0.933], ["O", 0.781, 0.1385, 0.7667], ["O", 0.2107, 0.2804, 0.6701], ["O", 0.3652, 0.8022, 0.7976], ["O", 0.4511, 0.5092, 0.9042], ["O", 0.7434, 0.178, 0.4876], ["O", 0.7875, 0.9599, 0.5493], ["Ta", 0.3149, 0.8863, 0.8445], ["Zr", 0.731, 0.1498, 0.8279], ["Zr", 0.6357, 0.714, 0.7513], ["O", 0.2803, 0.6175, 0.5672], ["Ta", 0.5484, 0.7494, 0.5041], ["O", 0.6263, 0.4275, 0.5007], ["Zr", 0.0223, 0.374, 0.8409], ["Ta", 0.8408, 0.1119, 0.5298], ["O", 0.3859, 0.8145, 0.639], ["Zr", 0.8016, 0.3232, 0.9124], ["Ta", 0.2796, 0.5641, 0.8877]]}, "structure_after_r2scan": {"lattice_angstrom": [[10.9, 0.0, 0.0], [0.0, 10.9, 0.0], [0.0, 0.0, 31.265]], "sites_fractional": [["Ga", 0.9618, 0.9804, 0.4367], ["Ga", 0.2789, 0.2786, 0.4365], ["Ga", 0.0139, 0.5255, 0.4515], ["Ga", 0.2603, 0.7467, 0.4306], ["Ga", 0.4888, 0.953, 0.4371], ["Ga", 0.7669, 0.2786, 0.4372], ["Ga", 0.5023, 0.5055, 0.444], ["Ga", 0.7491, 0.7405, 0.4194], ["P", 0.1262, 0.3835, 0.3971], ["P", 0.3847, 0.1205, 0.399], ["P", 0.122, 0.8809, 0.3961], ["P", 0.3819, 0.618, 0.3895], ["P", 0.6212, 0.3787, 0.3947], ["P", 0.8753, 0.1337, 0.3937], ["P", 0.6213, 0.8755, 0.3847], ["P", 0.8914, 0.6138, 0.3893], ["Ga", 0.0078, 0.2558, 0.3507], ["Ga", 0.2508, 0.0041, 0.3516], ["Ga", 0.0034, 0.7522, 0.3489], ["Ga", 0.2482, 0.4985, 0.3493], ["Ga", 0.5026, 0.2481, 0.3509], ["Ga", 0.7527, 0.0072, 0.3479], ["Ga", 0.4961, 0.7455, 0.3459], ["Ga", 0.751, 0.4976, 0.3492], ["P", 0.125, 0.125, 0.3051], ["P", 0.375, 0.375, 0.3051], ["P", 0.125, 0.625, 0.3051], ["P", 0.375, 0.875, 0.3051], ["P", 0.625, 0.125, 0.3051], ["P", 0.875, 0.375, 0.3051], ["P", 0.625, 0.625, 0.3051], ["P", 0.875, 0.875, 0.3051], ["Ga", 0.0, 0.0, 0.2615], ["Ga", 0.25, 0.25, 0.2615], ["Ga", 0.0, 0.5, 0.2615], ["Ga", 0.25, 0.75, 0.2615], ["Ga", 0.5, 0.0, 0.2615], ["Ga", 0.75, 0.25, 0.2615], ["Ga", 0.5, 0.5, 0.2615], ["Ga", 0.75, 0.75, 0.2615], ["P", 0.125, 0.375, 0.2179], ["P", 0.375, 0.125, 0.2179], ["P", 0.125, 0.875, 0.2179], ["P", 0.375, 0.625, 0.2179], ["P", 0.625, 0.375, 0.2179], ["P", 0.875, 0.125, 0.2179], ["P", 0.625, 0.875, 0.2179], ["P", 0.875, 0.625, 0.2179], ["Ga", 0.0, 0.25, 0.1743], ["Ga", 0.25, 0.0, 0.1743], ["Ga", 0.0, 0.75, 0.1743], ["Ga", 0.25, 0.5, 0.1743], ["Ga", 0.5, 0.25, 0.1743], ["Ga", 0.75, 0.0, 0.1743], ["Ga", 0.5, 0.75, 0.1743], ["Ga", 0.75, 0.5, 0.1743], ["P", 0.125, 0.125, 0.1307], ["P", 0.375, 0.375, 0.1307], ["P", 0.125, 0.625, 0.1307], ["P", 0.375, 0.875, 0.1307], ["P", 0.625, 0.125, 0.1307], ["P", 0.875, 0.375, 0.1307], ["P", 0.625, 0.625, 0.1307], ["P", 0.875, 0.875, 0.1307], ["Ga", 0.9957, 0.0036, 0.0868], ["Ga", 0.2488, 0.2517, 0.0856], ["Ga", 0.0066, 0.4978, 0.0849], ["Ga", 0.243, 0.7506, 0.0862], ["Ga", 0.4989, 0.0027, 0.0879], ["Ga", 0.7526, 0.2436, 0.0891], ["Ga", 0.4934, 0.5076, 0.0886], ["Ga", 0.7517, 0.7466, 0.0874], ["P", 0.1191, 0.3636, 0.0357], ["P", 0.3896, 0.1381, 0.0433], ["P", 0.12, 0.8828, 0.0426], ["P", 0.357, 0.6121, 0.0405], ["P", 0.6324, 0.3828, 0.0525], ["P", 0.8606, 0.1172, 0.0396], ["P", 0.6135, 0.8648, 0.0452], ["P", 0.8863, 0.6327, 0.0425], ["Ga", 0.9586, 0.2604, 0.9944], ["Ga", 0.251, 0.0169, 0.0057], ["Ga", 0.9853, 0.7744, 0.9959], ["Ga", 0.2727, 0.4562, 0.9915], ["Ga", 0.5214, 0.2784, 0.0032], ["Ga", 0.7469, 0.9657, 0.9994], ["Ga", 0.4557, 0.7684, 0.0055], ["Ga", 0.7643, 0.4895, 0.0089], ["O", 0.5594, 0.6278, 0.6538], ["O", 0.6908, 0.1363, 0.6784], ["O", 0.2776, 0.0631, 0.661], ["Zr", 0.7985, 0.5963, 0.8518], ["O", 0.1304, 0.5057, 0.8585], ["O", 0.264, 0.7239, 0.8848], ["O", 0.6399, 0.644, 0.4542], ["Zr", 0.7337, 0.5768, 0.6559], ["O", 0.399, 0.3555, 0.9716], ["Zr", 0.4062, 0.6599, 0.6043], ["O", 0.8464, 0.419, 0.4599], ["O", 0.07, 0.7375, 0.948], ["Ta", 0.367, 0.1824, 0.8037], ["Ta", 0.7664, 0.5305, 0.5014], ["O", 0.2354, 0.6011, 0.744], ["O", 0.4247, 0.2753, 0.8503], ["O", 0.9372, 0.1924, 0.9384], ["Ta", 0.5842, 0.6085, 0.9242], ["O", 0.7085, 0.7007, 0.5262], ["Zr", 0.6472, 0.2711, 0.638], ["O", 0.8503, 0.8523, 0.4501], ["O", 0.4714, 0.8045, 0.7199], ["O", 0.0651, 0.416, 0.5927], ["Ta", 0.2573, 0.456, 0.7776], ["O", 0.8389, 0.7049, 0.6304], ["Zr", 0.9971, 0.7856, 0.6165], ["O", 0.9072, 0.6319, 0.487], ["O", 0.11, 0.2245, 0.8761], ["O", 0.5463, 0.2615, 0.5841], ["O", 0.2195, 0.8779, 0.7171], ["O", 0.6418, 0.4164, 0.6827], ["Zr", 0.1125, 0.1192, 0.6319], ["O", 0.4298, 0.1249, 0.9258], ["Ta", 0.907, 0.3336, 0.5905], ["O", 0.2947, 0.3727, 0.5451], ["O", 0.6918, 0.49, 0.893], ["O", 0.5375, 0.1378, 0.7843], ["O", 0.5185, 0.5715, 0.7445], ["O", 0.6781, 0.908, 0.7388], ["O", 0.1591, 0.107, 0.9663], ["O", 0.9944, 0.7917, 0.5541], ["O", 0.9665, 0.2432, 0.5366], ["O", 0.1365, 0.8263, 0.8257], ["O", 0.9038, 0.7423, 0.8726], ["O", 0.467, 0.2857, 0.6669], ["O", 0.2984, 0.1465, 0.7473], ["Zr", 0.1796, 0.7649, 0.7638], ["Ta", 0.639, 0.0687, 0.7314], ["O", 0.8534, 0.3861, 0.9742], ["O", 0.6278, 0.2785, 0.9548], ["O", 0.4941, 0.7451, 0.948], ["Zr", 0.0731, 0.8034, 0.8908], ["O", 0.4835, 0.7703, 0.557], ["Ta", 0.3326, 0.2048, 0.6923], ["O", 0.1698, 0.1596, 0.5744], ["O", 0.9515, 0.0186, 0.4955], ["O", 0.7694, 0.6235, 0.7184], ["O", 0.8711, 0.2381, 0.8496], ["O", 0.3437, 0.5232, 0.8238], ["O", 0.5854, 0.9123, 0.485], ["O", 0.828, 0.4582, 0.5492], ["Ta", 0.0817, 0.0976, 0.913], ["Zr", 0.9385, 0.5513, 0.7458], ["O", 0.1629, 0.6376, 0.4629], ["O", 0.5071, 0.5167, 0.5783], ["Zr", 0.7898, 0.883, 0.9028], ["O", 0.0029, 0.4891, 0.6901], ["O", 0.662, 0.9747, 0.9452], ["O", 0.6465, 0.5673, 0.9759], ["O", 0.473, 0.0514, 0.7028], ["Ta", 0.371, 0.9033, 0.6889], ["O", 0.4587, 0.8871, 0.8753], ["Zr", 0.4883, 0.3783, 0.5426], ["O", 0.3273, 0.5277, 0.6513], ["Zr", 0.1403, 0.4889, 0.6474], ["O", 0.9652, 0.2272, 0.6339], ["O", 0.2274, 0.5082, 0.9382], ["O", 0.4297, 0.6084, 0.4915], ["O", 0.6829, 0.7261, 0.8954], ["O", 0.2002, 0.198, 0.4827], ["O", 0.0997, 0.433, 0.4995], ["Ta", 0.1489, 0.2797, 0.5301], ["O", 0.9156, 0.4463, 0.8854], ["O", 0.2294, 0.2969, 0.8051], ["O", 0.0352, 0.9573, 0.6335], ["O", 0.0051, 0.7096, 0.7572], ["O", 0.3061, 0.0429, 0.8274], ["Zr", 0.8598, 0.8198, 0.515], ["O", 0.8532, 0.8602, 0.971], ["Zr", 0.2575, 0.5446, 0.5091], ["Zr", 0.4724, 0.4834, 0.6923], ["O", 0.3889, 0.8271, 0.4602], ["O", 0.7795, 0.2034, 0.5808], ["O", 0.6955, 0.6775, 0.8073], ["O", 0.8722, 0.4871, 0.8054], ["O", 0.3677, 0.9085, 0.9826], ["O", 0.6495, 0.2496, 0.8763], ["O", 0.3534, 0.3755, 0.7342], ["O", 0.1929, 0.9586, 0.8953], ["Zr", 0.4877, 0.2915, 0.9103], ["O", 0.7337, 0.9889, 0.8561], ["O", 0.0775, 0.4412, 0.7769], ["O", 0.9639, 0.9638, 0.9003], ["O", 0.114, 0.6643, 0.6373], ["O", 0.7867, 0.4104, 0.6262], ["O", 0.3739, 0.3955, 0.4663], ["Zr", 0.4802, 0.9551, 0.9327], ["O", 0.7647, 0.1417, 0.7656], ["O", 0.1963, 0.2846, 0.6673], ["O", 0.3527, 0.7983, 0.7964], ["O", 0.4503, 0.5064, 0.9023], ["O", 0.7337, 0.1793, 0.4856], ["O", 0.776, 0.9614, 0.5473], ["Ta", 0.3087, 0.8758, 0.8454], ["Zr", 0.722, 0.1484, 0.8276], ["Zr", 0.6257, 0.7145, 0.7504], ["O", 0.2667, 0.6255, 0.5644], ["Ta", 0.5389, 0.7537, 0.5023], ["O", 0.6123, 0.436, 0.4963], ["Zr", 0.016, 0.3675, 0.8378], ["Ta", 0.8299, 0.1137, 0.528], ["O", 0.3716, 0.8204, 0.6378], ["Zr", 0.7988, 0.3222, 0.9112], ["Ta", 0.2778, 0.553, 0.8835]]}, "definitions": "The barrier for holes is the channel's valence edge less the insulator's, and that for electrons is the insulator's conduction edge less the channel's. By our own rule, the glass's valence edge passes over one filled level for every 20 anions, which in oxides usually puts it 0.2 to 0.7 eV under the highest, and with nitrogen can put it further. Its conduction edge passes over up to as many empty levels that are spread over fewer than ten atoms.", "run_times": ["r²SCAN and HSE06 on the channel's crystal in our DFT code (8 atoms): 15 s on 16 vCPUs (AMD EPYC).", "melt, quench and vibrations of the glass with PET-MAD, 6 runs (96 atoms): 2,016 to 2,925 s each on 4 vCPUs (AMD EPYC).", "r²SCAN relaxation of the glass in our DFT code, 6 runs (96 atoms): 234 to 653 s each on 16 vCPUs (AMD EPYC, Intel Xeon).", "levels of the glass in our DFT code, once with HSE06 and twice with dielectric-dependent PBE0, 6 runs (96 atoms): 194 to 673 s each on 16 vCPUs (AMD EPYC, Intel Xeon).", "melt and quench of the insulator on the channel with PET-MAD, 10 runs (212 atoms): 837 to 1,239 s each on 16 vCPUs (AMD EPYC).", "r²SCAN relaxation of the stack in our DFT code, 10 runs (212 atoms): 173 to 340 s each on 16 vCPUs (AMD EPYC, Intel Xeon)."]}